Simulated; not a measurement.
{"formula": "Mg2Rh3Ge", "space_group": "Cmmm", "property": "plasma frequency and Fermi velocity", "method": {"name": "r²SCAN", "program": "The DFT code and BoltzTraP2 26.3.1", "known_error": "In our tests on 28 metals, its plasma frequencies missed the measured ones by 13% in the median and were mostly too high, most of all in the magnets Fe and FeSn, at 1.7 and 2.6 times the measured."}, "notes": ["BoltzTraP2 interpolated the bands from 516 irreducible k-points. The sums over the Fermi surface are at 300 K, without spin–orbit coupling. The plasma frequency is Drude's, unscreened. All electrons are taken to have one mean free path λ, which isn't calculated. Correlations that make electrons heavier are left out."], "values": {"plasma_frequency_eV": 4.39, "rms_fermi_velocity_1e5_m_per_s": 6.94, "resistivity_times_mean_free_path_1e-16_ohm_m2": 18.9, "lowest_plasma_frequency_eV": 3.96, "highest_plasma_frequency_eV": 4.79, "resistivity_times_mean_free_path_along_best_axis_1e-16_ohm_m2": 16.7, "resistivity_times_mean_free_path_along_worst_axis_1e-16_ohm_m2": 22.5}, "structure": {"cell": {"a": 4.303, "b": 12.934, "c": 6.134}, "sites": [["Mg", "2a", 0, 0, 0], ["Mg", "2d", 0, 0, 0.5], ["Mg", "4i", 0, 0.3332, 0], ["Rh", "4l", 0, 0.5, 0.2583], ["Rh", "8n", 0, 0.1725, 0.2689], ["Ge", "4j", 0, 0.342, 0.5]], "relaxed_in": "r²SCAN", "starting_structure": "a calculated one from the Alexandria database"}, "ground_state": {"method": "r²SCAN", "program": "dft", "energy_above_hull_meV_per_atom": 8, "magnetic_order": "none"}, "notes_on_the_results": {"notes": ["The plasma frequency is 4.79 eV along a, 4.39 along c and 3.96 along b, with a root mean square of 4.39. On their own k-mesh, these sums have 0.22 states per eV and atom at the Fermi level.", "The resistivity times λ is 16.7 × 10⁻¹⁶ Ω m² along a, 18.4 along c and 22.5 along b, with a harmonic mean of 18.9.", "The remaining notes are on the crystal's structure and ground state.", "The crystal lies 8 meV per atom above another structure of this formula, one from OQMD in space group P-3m1."]}, "run_times": {"this_property": ["r²SCAN single point with band energies, 5 runs (12 atoms, 270 k-points): from 11 s (bands at 88 k-points) to 18 s (bands at 216 k-points) on 16 vCPUs, summing to 73 s.", "BoltzTraP2, band interpolation and Boltzmann transport, 3 runs (12 atoms, 6 bands): from 8 s (516 irreducible k-points) to 10 s (216 irreducible k-points) on 4 vCPUs (Intel Xeon), summing to 27 s.", "Together these used 21 vCPU-minutes."]}}